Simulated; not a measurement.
{"formula": "AlTi4N3", "space_group": "P6_3/mmc", "property": "surface energy and work function", "of": {"face": "(1 0 -1 0)", "termination": "half a plane of Ti4N2, with AlTi2N2 at 0.86 Å beneath it as cut"}, "method": {"name": "r²SCAN on a slab", "program": "dft", "known_error": "In our r²SCAN tests, work functions were 0.2 eV too low on average and up to 0.7 (37 faces of 16 crystals), and five elements' mean surface energies within 21% of measurement; compounds' are untested."}, "notes": ["The surface stress is rough: in our test on one face of a metal, it went from 0.8 to 1.9 N/m with the mesh and the thickness.", "The cut leaves half of one plane on each side, and a face that ends in a whole plane can have very different values.", "The cut breaks 37.3 Ti–Ti (2.91 to 3.05 Å), 20.1 Ti–N (2.07 to 2.13 Å), 11.5 Al–Ti (2.82 Å) and 5.7 Al–Al (2.98 Å) bonds per nm², for the two new faces together.", "The slab is bare and stoichiometric. A learned potential (PET-OMat) chose its cut and starting positions, from which r²SCAN relaxed it. A reconstruction may have been missed, and no other thickness was tried."], "caution": "The crystal's structure or ground state is in some doubt; see the notes after the results.", "values": {"surface_energy_J_per_m2": 2.85, "work_function_eV": 3.89, "tensile_surface_stress_averaged_over_directions_N_per_m": 1.1, "outer_atoms_move_out_from_slab_middle_A": {"Ti": -0.34, "N": -0.18}}, "structure": {"cell": {"a": 2.98, "c": 23.405}, "sites": [["Al", "2c", "1/3", "2/3", 0.25], ["Ti", "4e", 0, 0, 0.1544], ["Ti", "4f", "1/3", "2/3", 0.0539], ["N", "2a", 0, 0, 0], ["N", "4f", "1/3", "2/3", 0.6052]], "relaxed_in": "r²SCAN", "starting_structure": "a measured one from the Crystallography Open Database", "slab": {"atoms": 64, "thickness_A": 10.3, "surface_cell": {"a": 2.98, "b": 23.41, "gamma": 90.0}}}, "ground_state": {"method": "r²SCAN", "program": "dft", "energy_above_hull_meV_per_atom": 0, "magnetic_order": "none"}, "notes_on_the_results": {"notes": ["Another cut of this face gives 2.66 J/m².", "The remaining notes are on the crystal's structure and ground state.", "The ground state's bands, in r²SCAN, touch or overlap only slightly, and that functional can close a real gap."]}, "run_times": {"this_property": ["The learned potential PET-OMat, first guess at the structure, which DFT may not use (16 atoms): 11 s on 4 vCPUs (AMD EPYC).", "The learned potential PET-OMat, screening and relaxations of candidate slabs, 5 runs: from 31 s (at most 112 atoms, 1 face) to 2.1 min (at most 112 atoms, 11 faces) on 16 vCPUs, summing to 5.9 min.", "r²SCAN relaxation in a fixed cell, 5 runs (cell with vacuum): from 18 s (16 atoms, 169 k-points, 5 steps) to 19 min (64 atoms, 26 k-points, 9 steps) on 16 vCPUs (AMD EPYC), summing to 49 min.", "r²SCAN single point, 8 runs: from 8 s (16 atoms, 361 k-points, cell with vacuum) to 15 min (64 atoms, 57 k-points, cell with vacuum) on 16 vCPUs, summing to 25 min.", "Together these used 21 vCPU-hours.", "These runs were for 5 cuts of its faces together."]}}